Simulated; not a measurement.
{"formula": "LaAgTa2O7", "space_group": "I-4m2", "property": "infrared spectrum", "method": {"name": "r²SCAN, from the harmonic vibrations at Γ and the Born charges", "program": "dft", "known_error": "In our tests of r²SCAN on 200 measured infrared and Raman lines of 41 crystals, half of the frequencies were within 1.6% and nine in ten within 7%, soft ones worst, but no intensity was compared with a measurement."}, "notes": ["By symmetry, the optical modes are 4A1, seen in Raman spectra alone; and 6B2 + 10E, seen in both Raman and infrared spectra.", "Only a few kinds of bond are examined in naming a mode's motion, so it may also stretch others.", "The lines are at their harmonic, transverse frequencies. Stability away from Γ wasn't calculated. Intensities are areas, averaged over directions and for a mole of the formula as it's written. A relative one has the largest as 100, and is null where symmetry forbids the line. Brackets give the direction of the field that is absorbed. Only the main shares of the kinetic energy are given.", "The values leave out spin–orbit coupling.", "The remaining notes are on the crystal's structure and ground state.", "r²SCAN puts Cu's and Ag's filled d levels too high, so such a compound's gap is typically 0.8 to 1.5 eV too narrow, and can close.", "With spin–orbit coupling a gap in r²SCAN is usually too narrow, so it needn't be nearer the real one than the gap without."], "caution": "Some of these results are doubtful; see the notes after them.", "values": {"infrared_active_lines": 16, "strongest_line_cm-1": 196, "its_intensity_km_per_mol": 4161, "total_intensity_km_per_mol": 12919, "highest_polar_longitudinal_frequency_cm-1": 898, "lines": [{"frequency_cm-1": 44, "symmetry": "E (⊥ c)", "relative_intensity": 0, "raman_active": true, "kinetic_energy": "Ag 76%"}, {"frequency_cm-1": 72, "symmetry": "E (⊥ c)", "relative_intensity": 17, "raman_active": true, "kinetic_energy": "La 62%, Ta 22%"}, {"frequency_cm-1": 87, "symmetry": "E (⊥ c)", "relative_intensity": 2, "raman_active": true, "kinetic_energy": "Ta 82%"}, {"frequency_cm-1": 92, "symmetry": "B2 (∥ c)", "relative_intensity": 2, "raman_active": true, "kinetic_energy": "Ag 83%"}, {"frequency_cm-1": 120, "symmetry": "A1", "relative_intensity": null, "raman_active": true, "kinetic_energy": "Ta 85%, O 15%"}, {"frequency_cm-1": 170, "symmetry": "B2 (∥ c)", "relative_intensity": 0, "raman_active": true, "kinetic_energy": "La 69%, Ta 27%"}, {"frequency_cm-1": 181, "symmetry": "E (⊥ c)", "relative_intensity": 3, "raman_active": true, "kinetic_energy": "O 94%"}, {"frequency_cm-1": 196, "symmetry": "E (⊥ c)", "relative_intensity": 100, "raman_active": true, "kinetic_energy": "O 81%, Ta 19%"}, {"frequency_cm-1": 220, "symmetry": "E (⊥ c)", "relative_intensity": 2, "raman_active": true, "kinetic_energy": "O 94%"}, {"frequency_cm-1": 249, "symmetry": "E (⊥ c)", "relative_intensity": 17, "raman_active": true, "kinetic_energy": "O 95%"}, {"frequency_cm-1": 273, "symmetry": "E (⊥ c)", "relative_intensity": 0, "raman_active": true, "kinetic_energy": "O 97%"}, {"frequency_cm-1": 293, "symmetry": "A1", "relative_intensity": null, "raman_active": true, "kinetic_energy": "O 100%"}, {"frequency_cm-1": 318, "symmetry": "B2 (∥ c)", "relative_intensity": 0, "raman_active": true, "kinetic_energy": "O 100%"}, {"frequency_cm-1": 395, "symmetry": "B2 (∥ c)", "relative_intensity": 37, "raman_active": true, "kinetic_energy": "O 82%"}, {"frequency_cm-1": 464, "symmetry": "A1", "relative_intensity": null, "raman_active": true, "kinetic_energy": "O 93%"}, {"frequency_cm-1": 514, "symmetry": "B2 (∥ c)", "relative_intensity": 12, "raman_active": true, "kinetic_energy": "O 99%"}, {"frequency_cm-1": 632, "symmetry": "E (⊥ c)", "relative_intensity": 2, "raman_active": true, "kinetic_energy": "O 98%", "motion": "stretches Ta–O"}, {"frequency_cm-1": 643, "symmetry": "E (⊥ c)", "relative_intensity": 90, "raman_active": true, "kinetic_energy": "O 99%", "motion": "stretches Ta–O"}, {"frequency_cm-1": 838, "symmetry": "B2 (∥ c)", "relative_intensity": 27, "raman_active": true, "kinetic_energy": "O 94%", "motion": "stretches Ta–O"}, {"frequency_cm-1": 906, "symmetry": "A1", "relative_intensity": null, "raman_active": true, "kinetic_energy": "O 92%", "motion": "stretches Ta–O"}]}, "structure": {"cell": {"a": 3.886, "c": 21.496}, "sites": [["Ag", "2a", 0, 0, 0], ["La", "2c", 0, 0.5, 0.25], ["Ta", "4f", 0, 0.5, 0.6446], ["O", "2d", 0, 0.5, 0.75], ["O", "4e", 0, 0, 0.1637], ["O", "4e", 0, 0, 0.3352], ["O", "4f", 0, 0.5, 0.5613]], "relaxed_in": "r²SCAN", "starting_structure": "a calculated one from the Materials Project"}, "ground_state": {"method": "r²SCAN", "program": "dft", "energy_above_hull_meV_per_atom": 57, "magnetic_order": "none"}, "notes_on_the_results": {"notes": ["The second strongest line, at 643 cm⁻¹, is 90% as strong as the strongest, so a small error could make them change places.", "The Born charges, as means over directions and each element's atoms, are 1.31 for Ag, 4.17 for La, 6.32 for Ta and −2.59 for O. A line's dipole needn't follow from the mean Born charges, since their principal values run from −5.15 to −0.82 for O."]}, "run_times": {"this_property": ["r²SCAN DFPT Γ-point phonons, permittivity and Born charges with their ground state (11 atoms, 100 k-points, further k-points of its own for the field's response): 62 s on 16 vCPUs (Intel Xeon)."]}}